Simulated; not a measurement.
{"material": "ZrO2 with Lu on 6.25% of the cation sites and compensating vacancies on 1.56% of the O sites, as a (111) film at 0% biaxial strain", "series": ["ZrO2 with 2 X on cation sites and 1 anion vacancy, in a cell of 32 formula units, as a (111) film at 0% strain: the element X changes", "Fluorite oxides with 2 Lu on cation sites and 1 anion vacancy, in a cell of 32 formula units, as a (111) film at 0% strain: the host changes", "ZrO2 with 2 Lu on cation sites and 1 anion vacancy, in a cell of 32 formula units, as a (111) film: the strain changes"], "method": "Plane-wave PAW DFT in our DFT code, with static nuclei, in a neutral periodic cell of 32 formula units, Zr30Lu2O63. Structures were searched with the learned potential PET-MAD, which also proposed the steps, and relaxed on r²SCAN+rVV10's forces at the k-point (¼, ¼, ¼). Values in r²SCAN, PBEsol and LDA are each relaxed again in that functional, on its own lattice, and HSE06's are single points on the r²SCAN+rVV10 structures. Energies, gaps and charges are taken on four k-points that include Γ, after a search for lower electronic states, which also tries spin in the main method, and in the others if the gap is narrow. A gap is between the last filled and the first empty level there, a defect's included. The smooth cutoff is centred at 570 eV, or 510 eV in HSE06. The film is a bulk cell with no surfaces, whose plane is held at this strain from the same composition's stress-free polar phase (positive is tensile). It can stretch and shear out of that plane. The polar phase's long axis is a, its polar and spacer layers alternate along b, and its polar axis is c. Space groups are those of the pure oxides. Each phase was tested for a plateau by relaxing its atoms further, towards 0.001 eV/Å, and then its cell if they moved, and any fall of over 0.5 meV per formula unit was kept. The cations are in one fixed quasi-random arrangement. Coordinations are Hoppe's effective ones, with their weighted bond lengths. PET-MAD tried each compensating vacancy or guest anion on each site in turn, separately in each stress-free phase. The search for the tetragonal phase leans against forms in which Hf and Zr lose their eighth bond, and of two searches for a sevenfold phase, one that keeps it whole is preferred to one that half collapses. Each rival phase is clamped to the same plane, in the lowest of the orientations that fit it best. The polar phase has the film's named orientation, and is listed again in its own lowest one, which is the fair match for its rivals. Lattices are in the first one's axes. The orientations that are tried follow the pure phase's shape and symmetry, so with dopants or vacancies an untried one can lie lower. Only a second search, over more orientations, found the monoclinic phase. The first search's cell relaxed to a structure nearer to the tetragonal phase, and ended 45.2 meV per formula unit lower in r²SCAN+rVV10. The other methods keep the main one's orientations, which needn't be their lowest, as the functionals differ in how far they favour a denser one. A phase that wasn't found may last in an orientation that fits less well. Two cells' levels are lined up by the mean electrostatic potential at their O atoms. There is no vibrational, surface or interface energy.", "known_errors": ["The checks against measurements give mean differences, for r²SCAN+rVV10 unless another method is named. Our marks were set beforehand. A value's is in brackets, and changes between compositions or stresses have to be within 50% of their size, with 80% going the right way.", "The polar phase's lattice constants, against measured ones of HfO2 with Ce, Y or Zr and of ZrO2: 0.6% off on 16 values (mark 1%). This met our marks.", "The HSE06 gap, against a film of Hf0.5Zr0.5O2: 6% too high on 1 value (mark 10%). This met our marks.", "The tetragonal phase's energy over the monoclinic's at 0 K, against the heats of that change in hot HfO2 and ZrO2: 28% too high on 2 values (mark 30%); the change is 98% off. This missed our marks.", "Whether the dopants with which one lab found a high remanent polarisation (Y, La, Sr, Ba, Nd, Sm and Er) favour polar over monoclinic HfO2, at 6.25%, more than those with a low one (Al, Ga, In, Mg, Co and Ni): 42 of 42 pairs go the right way. This met our marks. The order within either group wasn't tested.", "Which way HfO2's phases move with more Y, Sr, Ba, Mg or Ce, against experiment: 5 of 6 go the right way. This met our marks. The wrong one is Mg's.", "Other dopants weren't checked, nor the effects of vacancies or strain.", "VASP's r²SCAN+rVV10 differs by 6% on 23 energies (of 36 meV per formula unit on average).", "In undoped crystals, on 33 energies (of 47 meV per formula unit on average), the differences from the RPA are 6% for r²SCAN+rVV10, 33% for r²SCAN, 13% for PBEsol, 35% for LDA and 50% for HSE06.", "A doped cell's stress-free phases are searched twice, the second time harder. So a lower form may remain.", "Another quasi-random arrangement of the dopants changed 84 energies between phases by 24% on average, and 28 meV per formula unit at most."], "energy_over_the_polar_phase_meV_per_formula_unit": {"monoclinic (P2₁/c)": {"r²SCAN+rVV10": 59.3, "r²SCAN": 60.0, "PBEsol": 53.7, "LDA": 58.5, "HSE06": 65.8, "methods_agree_on_the_sign": "yes"}, "antipolar orthorhombic (Pbca)": {"r²SCAN+rVV10": -9.7, "r²SCAN": -6.2, "PBEsol": -7.4, "LDA": -9.2, "HSE06": -3.5, "methods_agree_on_the_sign": "yes"}, "tetragonal (P4₂/nmc)": {"r²SCAN+rVV10": 4.0, "r²SCAN": 10.1, "PBEsol": 4.9, "LDA": -12.9, "HSE06": 10.3, "methods_agree_on_the_sign": "no"}, "best-oriented polar": {"r²SCAN+rVV10": 0.0, "r²SCAN": 0.0, "PBEsol": 0.0, "LDA": 0.0, "HSE06": 0.0, "methods_agree_on_the_sign": "too close to tell"}}, "lowest_of_these": {"r²SCAN+rVV10": "antipolar", "r²SCAN": "antipolar", "PBEsol": "antipolar", "LDA": "tetragonal", "HSE06": "antipolar"}, "changes": {"from": "ZrO2 with Lu on 6.25% of the cation sites and compensating vacancies on 1.56% of the O sites, stress-free", "the monoclinic (P2₁/c) phase's energy over that of the polar phase in the film's named orientation, in meV per formula unit": {"r²SCAN+rVV10": 89.1, "r²SCAN": 105.3, "PBEsol": 100.8, "LDA": 92.9, "HSE06": 122.6, "methods_agree_on_the_sign": "yes"}, "the antipolar orthorhombic (Pbca) phase's energy over that of the polar phase in the film's named orientation, in meV per formula unit": {"r²SCAN+rVV10": 0.0, "r²SCAN": 0.0, "PBEsol": 0.0, "LDA": 0.0, "HSE06": 0.1, "methods_agree_on_the_sign": "too close to tell"}, "the tetragonal (P4₂/nmc) phase's energy over that of the polar phase in the film's named orientation, in meV per formula unit": {"r²SCAN+rVV10": 2.2, "r²SCAN": 1.6, "PBEsol": 2.3, "LDA": 4.2, "HSE06": 2.0, "methods_agree_on_the_sign": "too close to tell"}, "the polar phase's gap, in eV": {"r²SCAN+rVV10": 0.0, "r²SCAN": 0.0, "PBEsol": 0.0, "LDA": 0.01, "HSE06": 0.0, "methods_agree_on_the_sign": "too close to tell"}, "the polar phase's last filled and first empty levels, in eV": {"HSE06": [0.0, 0.0]}}, "phases": {"polar orthorhombic (Pca2₁)": {"search": "PET-MAD relaxed 17 starts, of which 17 kept this phase, and r²SCAN+rVV10 refined 1.", "r²SCAN+rVV10": {"a_b_c_A": [5.27, 5.07, 5.112], "volume_per_cation_site_A3": 34.15, "by_element": {"Lu": {"coordination": 6.3, "bond_A": 2.219, "bader_charge_e": 2.21}, "Zr": {"coordination": 6.7, "bond_A": 2.144, "bader_charge_e": 2.69}, "O": {"coordination": 3.4, "bond_A": 2.146, "bader_charge_e": -1.35}}, "mean_anion_shifts_from_fluorite_A": {"tetragonal_along_a": 0.344, "polar_along_c": 0.27, "antipolar_along_c": 0.263}, "mean_stress_in_the_plane_GPa": 0.1, "rms_shift_from_the_pure_phase_A": 0.08}, "r²SCAN": {"a_b_c_A": [5.285, 5.082, 5.126]}, "PBEsol": {"a_b_c_A": [5.256, 5.06, 5.101]}, "LDA": {"a_b_c_A": [5.211, 5.025, 5.061]}, "gap_eV": {"r²SCAN+rVV10": 3.73, "r²SCAN": 3.81, "PBEsol": 3.34, "LDA": 3.31, "HSE06": 4.85}, "lowest_sites_found": [{"what": "anion vacancy", "bonded_sites": ["Lu", "Zr", "Zr"], "nearest_dopant_A": 2.0}]}, "monoclinic (P2₁/c)": {"search": "PET-MAD relaxed 30 starts, of which 26 kept this phase, and r²SCAN+rVV10 refined 10.", "r²SCAN+rVV10": {"a_b_c_A": [5.085, 5.298, 4.954], "angles_deg": [89.1, 94.0, 89.6], "volume_per_cation_site_A3": 33.28, "by_element": {"Lu": {"coordination": 6.2, "bond_A": 2.196, "bader_charge_e": 2.19}, "Zr": {"coordination": 6.6, "bond_A": 2.127, "bader_charge_e": 2.67}, "O": {"coordination": 3.3, "bond_A": 2.126, "bader_charge_e": -1.34}}, "mean_stress_in_the_plane_GPa": -7.7}, "r²SCAN": {"a_b_c_A": [5.106, 5.31, 4.963], "angles_deg": [89.1, 93.9, 89.5]}, "PBEsol": {"a_b_c_A": [5.074, 5.292, 4.937], "angles_deg": [89.1, 94.0, 89.5]}, "LDA": {"a_b_c_A": [5.023, 5.255, 4.903], "angles_deg": [89.1, 94.0, 89.6]}, "gap_eV": {"r²SCAN+rVV10": 3.71, "r²SCAN": 3.84, "PBEsol": 3.36, "LDA": 3.27, "HSE06": 4.88}, "last_filled_and_first_empty_levels'_shifts_from_the_polar_phase_eV": {"HSE06": [-0.21, -0.18]}, "lowest_sites_found": [{"what": "anion vacancy", "bonded_sites": ["Lu", "Zr", "Zr"], "nearest_dopant_A": 2.0}]}, "antipolar orthorhombic (Pbca)": {"search": "PET-MAD relaxed 22 starts, of which 22 kept this phase, and r²SCAN+rVV10 refined 2.", "r²SCAN+rVV10": {"a_b_c_A": [5.265, 5.048, 5.112], "angles_deg": [90.2, 90.0, 90.4], "volume_per_cation_site_A3": 33.97, "by_element": {"Lu": {"coordination": 6.4, "bond_A": 2.22, "bader_charge_e": 2.2}, "Zr": {"coordination": 6.7, "bond_A": 2.148, "bader_charge_e": 2.69}, "O": {"coordination": 3.4, "bond_A": 2.15, "bader_charge_e": -1.35}}, "mean_stress_in_the_plane_GPa": 0.6}, "r²SCAN": {"a_b_c_A": [5.276, 5.061, 5.126], "angles_deg": [90.2, 90.1, 90.4]}, "PBEsol": {"a_b_c_A": [5.253, 5.038, 5.1], "angles_deg": [90.2, 90.0, 90.3]}, "LDA": {"a_b_c_A": [5.212, 5.002, 5.059], "angles_deg": [90.2, 90.0, 90.3]}, "gap_eV": {"r²SCAN+rVV10": 3.8, "r²SCAN": 3.89, "PBEsol": 3.42, "LDA": 3.37, "HSE06": 4.94}, "last_filled_and_first_empty_levels'_shifts_from_the_polar_phase_eV": {"HSE06": [-0.1, -0.01]}, "lowest_sites_found": [{"what": "anion vacancy", "bonded_sites": ["Lu", "Zr", "Zr"], "nearest_dopant_A": 2.0}]}, "tetragonal (P4₂/nmc)": {"search": "PET-MAD relaxed 19 starts, of which 19 kept this phase, and r²SCAN+rVV10 refined 4.", "r²SCAN+rVV10": {"a_b_c_A": [5.197, 5.089, 5.098], "angles_deg": [89.9, 91.0, 90.7], "volume_per_cation_site_A3": 33.69, "by_element": {"Lu": {"coordination": 7.5, "bond_A": 2.283, "bader_charge_e": 2.24}, "Zr": {"coordination": 6.7, "bond_A": 2.156, "bader_charge_e": 2.69}, "O": {"coordination": 3.4, "bond_A": 2.163, "bader_charge_e": -1.35}}, "mean_stress_in_the_plane_GPa": 0.6, "rms_shift_from_the_pure_phase_A": 0.11, "share_of_Hf_and_Zr_with_eight_bonds_of_those_that_vacancies_allow": 0.99}, "r²SCAN": {"a_b_c_A": [5.218, 5.1, 5.108], "angles_deg": [89.9, 90.9, 90.6]}, "PBEsol": {"a_b_c_A": [5.178, 5.077, 5.086], "angles_deg": [89.9, 91.0, 90.8]}, "LDA": {"a_b_c_A": [5.12, 5.04, 5.049], "angles_deg": [89.9, 91.1, 90.9]}, "gap_eV": {"r²SCAN+rVV10": 4.38, "r²SCAN": 4.43, "PBEsol": 3.84, "LDA": 3.75, "HSE06": 5.59}, "last_filled_and_first_empty_levels'_shifts_from_the_polar_phase_eV": {"HSE06": [-0.1, 0.64]}, "lowest_sites_found": [{"what": "anion vacancy", "bonded_sites": ["Zr", "Zr", "Zr", "Zr"], "nearest_dopant_A": 4.0}]}, "best-oriented polar": {"search": "PET-MAD relaxed 21 starts, of which 21 kept this phase, and r²SCAN+rVV10 refined 1.", "r²SCAN+rVV10": {"a_b_c_A": [5.27, 5.07, 5.112], "volume_per_cation_site_A3": 34.15, "by_element": {"Lu": {"coordination": 6.3, "bond_A": 2.219, "bader_charge_e": 2.21}, "Zr": {"coordination": 6.7, "bond_A": 2.144, "bader_charge_e": 2.69}, "O": {"coordination": 3.4, "bond_A": 2.146, "bader_charge_e": -1.35}}, "mean_stress_in_the_plane_GPa": 0.1}, "r²SCAN": {"a_b_c_A": [5.285, 5.082, 5.126]}, "PBEsol": {"a_b_c_A": [5.256, 5.06, 5.101]}, "LDA": {"a_b_c_A": [5.211, 5.025, 5.061]}, "gap_eV": {"r²SCAN+rVV10": 3.73, "r²SCAN": 3.81, "PBEsol": 3.34, "LDA": 3.31, "HSE06": 4.85}, "last_filled_and_first_empty_levels'_shifts_from_the_polar_phase_eV": {"HSE06": [0.0, 0.0]}}, "non-polar orthorhombic (Pbcn)": {"not_found": "It wasn't found without stress, so it wasn't tried as a film."}}, "r²SCAN+rVV10_structure_of_the_polar_phase": {"cell_A": [[10.541, -0.001, 0.013], [-0.008, 10.141, 0.013], [-0.008, -0.001, 10.225]], "fractional_positions": {"Lu": "0.0135 0.0058 0.0023; 0.2301 0.5203 0.2591", "Zr": "0.0154 0.0090 0.4978; 0.9845 0.2433 0.2483; 0.9828 0.2412 0.7499; 0.0165 0.5082 0.0006; 0.0145 0.5085 0.5025; 0.9840 0.7429 0.2488; 0.9836 0.7409 0.7512; 0.2347 0.0117 0.2517; 0.2323 0.0053 0.7461; 0.2582 0.2322 0.9828; 0.2641 0.2417 0.5009; 0.2344 0.5082 0.7491; 0.2641 0.7421 0.9984; 0.2653 0.7447 0.5026; 0.5151 0.0078 0.0034; 0.5160 0.0052 0.5034; 0.5021 0.2364 0.2596; 0.4864 0.2414 0.7512; 0.5131 0.5093 0.9970; 0.5127 0.5114 0.4967; 0.4839 0.7426 0.2486; 0.4851 0.7411 0.7505; 0.7402 0.0064 0.2501; 0.7350 0.0078 0.7522; 0.7657 0.2421 0.9999; 0.7675 0.2419 0.5015; 0.7331 0.5108 0.2489; 0.7333 0.5082 0.7483; 0.7668 0.7392 0.9964; 0.7659 0.7422 0.5002", "O": "0.1413 0.1486 0.1256; 0.1167 0.1475 0.3743; 0.1329 0.1432 0.6228; 0.1193 0.1456 0.8682; 0.0770 0.4025 0.1738; 0.1779 0.4085 0.4395; 0.0649 0.4103 0.6836; 0.1857 0.4093 0.9317; 0.1278 0.6535 0.1234; 0.1137 0.6482 0.3787; 0.1351 0.6434 0.6263; 0.1155 0.6397 0.8742; 0.0687 0.9131 0.1940; 0.1871 0.9151 0.4337; 0.0665 0.9074 0.6763; 0.1856 0.9046 0.9216; 0.3847 0.1392 0.1267; 0.3704 0.1090 0.3757; 0.3858 0.1082 0.6253; 0.3662 0.1001 0.8740; 0.4190 0.3528 0.4066; 0.3170 0.3392 0.6792; 0.4270 0.3417 0.9296; 0.3833 0.6059 0.1251; 0.3692 0.6170 0.3803; 0.3841 0.6053 0.6268; 0.3654 0.6074 0.8745; 0.3211 0.8500 0.1730; 0.4335 0.8448 0.4275; 0.3199 0.8408 0.6782; 0.4365 0.8396 0.9305; 0.6392 0.1421 0.1288; 0.6206 0.1403 0.3809; 0.6360 0.1438 0.6290; 0.6123 0.1430 0.8795; 0.5556 0.4071 0.1740; 0.6739 0.4025 0.4216; 0.5653 0.4067 0.6728; 0.6789 0.4068 0.9251; 0.6324 0.6432 0.1247; 0.6153 0.6438 0.3744; 0.6329 0.6424 0.6235; 0.6166 0.6433 0.8736; 0.5658 0.9141 0.1831; 0.6842 0.9082 0.4298; 0.5669 0.9086 0.6802; 0.6813 0.9104 0.9324; 0.8825 0.1119 0.1297; 0.8670 0.1068 0.3774; 0.8848 0.1060 0.6254; 0.8611 0.1107 0.8733; 0.8159 0.3457 0.1780; 0.9296 0.3434 0.4272; 0.8171 0.3425 0.6764; 0.9338 0.3397 0.9303; 0.8825 0.6048 0.1248; 0.8635 0.6058 0.3747; 0.8832 0.6070 0.6256; 0.8646 0.5997 0.8743; 0.8178 0.8410 0.1757; 0.9324 0.8409 0.4300; 0.8152 0.8404 0.6797; 0.9287 0.8321 0.9248"}}, "run_times": ["one phase's search with PET-MAD, and its r²SCAN+rVV10 relaxations in our DFT code, 10 runs (95 atoms): 567 to 3,519 s each on 4 vCPUs (AMD EPYC).", "tighter r²SCAN+rVV10 relaxations of the phases in our DFT code, 6 runs (95 atoms): 56 to 254 s each on 8 vCPUs (AMD EPYC 9755, Intel Xeon).", "one phase's r²SCAN+rVV10 relaxations in our DFT code as a clamped film, with starts and steps from PET-MAD, 5 runs (95 atoms): 181 to 492 s each on 4 vCPUs (AMD EPYC).", "one phase's r²SCAN+rVV10 relaxations in our DFT code as a clamped film, with starts and steps from PET-MAD (95 atoms): 845 s on 8 vCPUs (AMD EPYC).", "r²SCAN+rVV10 single points in our DFT code, with a search for lower electronic states and Bader charges (95 atoms): 2,975 s on 8 vCPUs (Intel Xeon).", "the phases, bands and saddle relaxed again in r²SCAN, in our DFT code, with steps from PET-MAD, 2 runs (95 atoms): 674 to 1,428 s each on 8 vCPUs (AMD EPYC 9755, Intel Xeon).", "tighter r²SCAN relaxations of the phases in our DFT code, 2 runs (95 atoms): 59 to 245 s each on 8 vCPUs (AMD EPYC, AMD EPYC 9755).", "r²SCAN single points in our DFT code, with a search for lower electronic states (95 atoms): 2,384 s on 8 vCPUs (Intel Xeon).", "the phases, bands and saddle relaxed again in PBEsol, in our DFT code, with steps from PET-MAD, 2 runs (95 atoms): 72 to 1,034 s each on 8 vCPUs (AMD EPYC 9755, Intel Xeon).", "tighter PBEsol relaxations of the phases in our DFT code, 2 runs (95 atoms): 49 to 141 s each on 8 vCPUs (AMD EPYC 9755, Intel Xeon).", "PBEsol single points in our DFT code, with a search for lower electronic states (95 atoms): 235 s on 8 vCPUs (Intel Xeon).", "the phases, bands and saddle relaxed again in LDA, in our DFT code, with steps from PET-MAD, 2 runs (95 atoms): 76 to 1,272 s each on 8 vCPUs (AMD EPYC, AMD EPYC 9755).", "tighter LDA relaxations of the phases in our DFT code, 2 runs (95 atoms): 44 to 146 s each on 8 vCPUs (AMD EPYC 9755, Intel Xeon).", "LDA single points in our DFT code, with a search for lower electronic states (95 atoms): 112 s on 8 vCPUs (AMD EPYC).", "HSE06 single points in our DFT code, with a search for lower electronic states, 2 runs (95 atoms): 58 to 64 s each on one H100."]}